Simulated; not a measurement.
{"formula": "Ta4Nb3Pt", "space_group": "P4/mmm", "property": "electric field gradients and quadrupole couplings", "method": {"name": "r²SCAN", "program": "dft", "known_error": "These runs use's own PAW data, which differ from the ground state's."}, "notes": ["The gradients are for atoms at rest. Vzz is the tensor's principal value of largest size. A coupling is the size of eQVzz/h, for the isotope's tabulated quadrupole moment Q (Stone, IAEA, INDC(NDS)-0833, 2021). A site's number counts its element's sites in the structure's order.", "Spin–orbit coupling is left out, which can move the gradients at and beside Ta and Pt. In our tests it moved some heavy elements' by next to nothing, and Bi's in Bi₂Se₃ by over half.", "We haven't compared a gradient at Pt with measurement, so the known error doesn't cover it."], "caution": "Some of these results are doubtful; see the notes after them.", "values": {"sites": {"Ta": {"Vzz_1e21_V_per_m2": 1.59, "asymmetry": 0.19, "isotope": "181Ta", "quadrupole_coupling_size_MHz": 122, "highest_NQR_line_MHz": 26.0}, "Nb1": {"Vzz_1e21_V_per_m2": 0.63, "asymmetry": 0.0, "isotope": "93Nb", "quadrupole_coupling_size_MHz": 4.87, "highest_NQR_line_MHz": 0.812}, "Nb2": {"Vzz_1e21_V_per_m2": 13.0, "asymmetry": 0.13, "isotope": "93Nb", "quadrupole_coupling_size_MHz": 100, "highest_NQR_line_MHz": 16.7}, "Pt": {"Vzz_1e21_V_per_m2": 29.6, "asymmetry": 0.0, "Vzz_axis": "along c"}}}, "structure": {"cell": {"a": 6.498, "c": 3.323}, "sites": [["Ta", "4j", 0.249, 0.249, 0], ["Nb", "1b", 0, 0, 0.5], ["Nb", "2e", 0, 0.5, 0.5], ["Pt", "1d", 0.5, 0.5, 0.5]], "relaxed_in": "r²SCAN", "starting_structure": "a calculated one from the Alexandria database"}, "ground_state": {"method": "r²SCAN", "program": "dft", "energy_above_hull_meV_per_atom": 6, "magnetic_order": "none"}, "notes_on_the_results": {"notes": ["By Löwdin's projections in the DFT code, Pt's d orbitals hold 8.79 electrons, and dxy + dx²−y² − (dxz + dyz)/2 − dz² is −0.06, with z along the axis of Vzz. These counts move charge from anions to cations, so they compare only between sites with like neighbours, and to about 0.03 electron. A positive imbalance makes Vzz more positive, but uneven p orbitals, which aren't counted, often outweigh it.", "The gradient at Pt is what is left of large parts that cancel.", "At Ta, Nb1 and Nb2, a coarser mesh of k-points may change the gradient by up to a quarter, or by 0.04 × 10²¹ V/m² where it is small."]}, "run_times": {"this_property": ["r²SCAN single point with electric field gradients (8 atoms, 2,754 k-points): 90 s on 4 vCPUs (Intel Xeon).", "r²SCAN single point with electric field gradients on a coarser k-mesh as a check (8 atoms, 1,274 k-points): 66 s on 4 vCPUs (Intel Xeon).", "r²SCAN single point (8 atoms, 648 k-points): 18 s on 4 vCPUs (AMD EPYC).", "Together these used 12 vCPU-minutes."]}}